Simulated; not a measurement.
{"formula": "Ti3ZnGa4", "space_group": "Pmna", "property": "orbital make-up of the electronic states", "method": {"name": "r²SCAN, with Löwdin's projections of the states", "program": "our DFT code", "known_error": "In our tests on 61 crystals, our DFT code and VASP agreed within 0.05 eV on a centre and 1 point on a share nine times in ten, but another choice of orbitals often changes a share by 10 to 60% of itself, and typically moves a centre by 0.1 eV, or by 0.3 for an early metal's d and 0.7 for a metal's p."}, "notes": ["Our DFT code projects the states on free atoms' orbitals, made orthogonal by Löwdin's method, and our own script averages over energy, so counts and shares are approximate.", "A shell's centre is the mean energy of the middle 80% of its filled states, over all its element's atoms, and its marks are the means around their 10% and 90% points. Its count includes its share of the bonds, so a formally empty shell has one too.", "In our tests against measurement (in arXiv:1505.05245 and arXiv:2007.11150), r²SCAN put the d states of Zn and Cd 1.6 to 3.2 eV too high.", "Energies are from the Fermi level, and states are counted down to −17 eV. A shell may have gaps between its marks, so its centre is a mean and needn't be a level. Weight in a distant band can pull a mark far out, and the centre too.", "Densities of states are of both spins, and are converged to about 5%, except beside narrow peaks and in dips. Those at the Fermi level are averaged over about 0.1 eV, so beside a steep edge they take in its tail.", "The rest of the states lies in shells that aren't named, such as most elements' outer s, or in no orbital, as between the atoms. Most metals' empty p shells aren't projected on, so their neighbours' counts and shares take in part of that weight.", "The remaining notes are on the crystal's structure and ground state.", "r²SCAN can give a metal moments that are too large, or that the real one lacks, and can choose the wrong order."], "caution": "The crystal's structure or ground state is in some doubt; see the notes after the results.", "structure": {"cell": {"a": 8.047, "b": 5.519, "c": 5.553}, "sites": [["Ti", "2a", 0, 0, 0], ["Ti", "4g", 0.25, 0.2535, 0.25], ["Zn", "2c", 0.5, 0.5, 0], ["Ga", "2b", 0.5, 0, 0], ["Ga", "2d", 0, 0.5, 0], ["Ga", "4g", 0.25, 0.7599, 0.25]], "relaxed_in": "r²SCAN", "starting_structure": "a calculated one from the Alexandria database"}, "values": {"filled_shells": {"Ti 3d": {"electrons_per_atom": 3.0, "centre_eV": -1.62, "lower_mark_eV": -4.8, "upper_mark_eV": -0.3}, "Zn 3d": {"electrons_per_atom": 9.9, "centre_eV": -7.77, "lower_mark_eV": -8.0, "upper_mark_eV": -7.3}, "Ga 4s": {"electrons_per_atom": 1.1, "centre_eV": -6.9, "lower_mark_eV": -9.8, "upper_mark_eV": -2.9}, "Ga 4p": {"electrons_per_atom": 2.5, "centre_eV": -3.57, "lower_mark_eV": -8.1, "upper_mark_eV": -1.0}}, "states_at_the_fermi_level_per_eV_per_atom": 0.48, "mean_states_per_eV_per_atom_in_ranges_from_the_fermi_level": {"−1.5 to 0 eV": 0.6, "−0.3 to 0 eV": 0.48, "0 to 0.3 eV": 0.46, "0 to 1.5 eV": 0.62}, "shares_at_the_fermi_level_percent": {"Ti 3d": 79, "Ga 4p": 13, "Ga 4s": 1, "the rest": 6}, "states_at_the_fermi_level_per_eV_per_atom_of_its_element": {"Ti 3d": 1.02, "Zn 3d": 0.01, "Ga 4s": 0.013, "Ga 4p": 0.13}}, "ground_state": {"method": "r²SCAN", "program": "our DFT code", "energy_above_hull_meV_per_atom": 68, "magnetic_order": "antiferromagnetic", "kind_of_order_is_decided_in_this_method": false}, "notes_on_the_results": {"notes": ["Within 1.5 eV of the Fermi level the density of states, per eV and atom and averaged over about 0.1 eV, is highest (1.17) at the upper end of that range. Within 1.5 eV of the Fermi level it is lowest (0.43) at +0.60 eV.", "The remaining notes are on the crystal's structure and ground state.", "The magnetic order is undecided, since the lowest states are too close to rank with confidence."]}, "run_times": {"this_property": ["Our DFT code, r²SCAN single point with density of states (32 atoms, 5×5×5 k-mesh, 648-point k-mesh for the density of states, spin-polarised): 7.8 min on 16 vCPUs (AMD EPYC)."]}}